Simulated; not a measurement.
{"material": "rutile TiO₂ with 1 Sr for Ti and 1 O vacancy in 8 formula units, in the lowest arrangement found, stress-free", "wanted": "its permittivity, soft modes and gap, as a capacitor's dielectric", "series": ["rutile TiO₂ with 1 M for Ti and 1 O vacancy in 8 formula units, in the lowest arrangement found, stress-free: M changes", "rutile TiO₂ with n times 1 Sr for Ti and 1 O vacancy, in the lowest arrangement found, stress-free: the share changes", "rutile TiO₂ with 1 Sr for Ti in 8 formula units, made neutral, in the lowest arrangement found, stress-free: what makes it neutral changes"], "method": "Plane-wave PAW DFT in VASP 6.6.1 (a patched build, r10 and r13), at 0 K and without spin, in a neutral periodic cell, Ti₇SrO₁₅. It has a cutoff of 600 eV, mostly the GW potentials, a correction for Pulay stress, and 16 k-points, moved a quarter of a step off Γ. The learned potential PET-MAD relaxed all 5 distinct arrangements of the added and missing atoms. It then searched for distortions from 184 shaken starts, and PBEsol relaxed its lowest minimum. The arrangements had two searches, of which the second and longer favoured symmetric ones, and replaced the first only if PBEsol put it 3 meV per formula unit lower. Each functional relaxed the atoms and the lattice itself, and went on downhill wherever a vibration at Γ was unstable, alone or with a strain, whose stiffness was taken from the learned potential. So only distortions with this cell's period were tried. Force constants are by central differences: along all 66 directions in PBEsol, and along the soft and polar ones (12 in r²SCAN+rVV10 and 12 in the LDA) in the others, with PBEsol's between the rest. Optical permittivities and Born charges are by perturbation theory, which VASP doesn't have for meta-GGAs. So each permittivity that is labelled r²SCAN+rVV10 has that functional's structure and forces, but PBEsol's optical part and Born charges on that structure. For fields of 1 MV/cm, the atoms are relaxed at fixed strain under the field's forces on their zero-field Born charges, with the symmetry that the field leaves. Gaps are on a finer mesh through Γ. A hybrid's is for the r²SCAN+rVV10 structure, as PBEsol's gap there plus the hybrid's change from it on a coarse mesh. The dielectric-dependent hybrid is PBE0 with its share of exact exchange set to 1 over PBEsol's mean optical permittivity there.", "definitions": "Permittivities are relative and at fixed strain, for one domain with classical ions at 0 K, and have no part from moving walls, hopping defects or carriers. a, b and c are the conventional axes of the ideal rutile structure, as this cell deforms them. Where it shears them, values along a, b and c are along the three perpendicular directions that lie nearest to them. A mean is a third of the trace. A numerical range is for every force constant being 0.1 eV/Å² stiffer or softer, and a permittivity is given as over a value where a direction that carries a dipole is too flat to resolve. The permittivity between two fields is the change in electric displacement over the change in field, each applied to the relaxed cell. An axis's soft mode is the lowest transverse vibration that gives at least a tenth of the ions' permittivity along it, or else the one that gives most. Where several give about a tenth, a slight change in the forces can change which that is. A negative frequency is an imaginary one. A polar distortion is one that allows a polarisation which the ions on their ideal sites wouldn't, and may be only a dopant's off-centring. Shifts are from the nearest ideal sites, less the anions' mean shift. Their polarisation has no part from the electrons, and includes that of the atoms that move around a dopant or vacancy, which isn't ferroelectricity. Space groups hold within 0.012 Å, and coordinations are Hoppe's effective ones. A cell's framework is the bonds of the cations on Ti's sites, up to 1.3 times each one's mean length. The cell counts as its phase while it keeps most of the ideal framework's bonds, gains few others, and keeps roughly its shape, so it may be tilted, distorted, or rebuilt around a dopant.", "known_errors": ["Against measurements, where the first method is judged by marks that were set beforehand. In these checks alone, a cell with any polar distortion counts as having a 1/ε of 0, since none of the measured crystals is ferroelectric.", "1/ε of rutile, anatase, SnO₂ and GeO₂ at room temperature, in r²SCAN+rVV10, PBEsol and the LDA: 7 values are off by a mean 27%, 31% and 21%, or with signs −23%, −31% and −19% (mark 20%). That misses.", "1/ε of rutile, titanates and BaZrO₃ under 50 K, in r²SCAN+rVV10, PBEsol and the LDA: 6 values are off by a mean 32%, 49% and 31%, or with signs −27%, −49% and −2.7% (mark 20%). That misses.", "1/ε between undoped oxides or their axes, in r²SCAN+rVV10, PBEsol and the LDA: 20 changes are off by 23%, 24% and 26% of their mean size (mark 50%); the sign is right in 20, 20 and 20 of 20 (mark 80%). That passes. Scored again afterwards, with each polar cell's own permittivity: 20 changes are off by 24%, 26% and 26% of their mean size; the sign is right in 20, 19 and 20 of 20.", "1/ε with doping or alloying, in rutile, perovskites and MgO, where Al in rutile has only a sign, in r²SCAN+rVV10, PBEsol and the LDA: 7 changes are off by 132%, 122% and 136% of their mean size (mark 50%); the sign is right in 8, 5 and 7 of 10 (mark 80%). That misses. Scored again afterwards, with each polar cell's own permittivity: 7 changes are off by 62%, 72% and 63% of their mean size; the sign is right in 8, 6 and 7 of 10.", "SrTiO₃'s permittivity between ±1 MV/cm at room temperature, from a fit that is probably extrapolated, and which of two directions in rutile a field lowers more, in r²SCAN+rVV10, PBEsol and the LDA: 1 value is off by 39%, 54% and 17%, or with signs 39%, 54% and 17% (mark 30%); the sign is right in 1, 1 and 1 of 1 (mark 100%). That misses.", "Undoped oxides' soft modes at room temperature, in r²SCAN+rVV10, PBEsol and the LDA: 11 values are off by a mean 17%, 27% and 15%, or with signs −14%, −27% and −9% (mark 15%). That misses.", "Undoped oxides' lattice constants at room temperature, in r²SCAN+rVV10, PBEsol and the LDA: 12 values are off by a mean 0.2%, 0.3% and 1.2%, or with signs −0.2%, −0.3% and −1.2% (mark 0.5%). That passes.", "Undoped oxides' optical permittivity, which for the first method is PBEsol's on its structure, in r²SCAN+rVV10, PBEsol and the LDA: 7 values are off by a mean 15%, 16% and 15%, or with signs 15%, 16% and 15% (mark 10%). That misses.", "Undoped oxides' gaps, mostly optical ones, in HSE06, the dielectric-dependent hybrid, r²SCAN+rVV10, PBEsol and the LDA: 18 values are off by a mean 8%, 6%, 29%, 42% and 40%, or with signs −2.6%, 3.0%, −29%, −42% and −40% (mark 10%); 11 changes are off by 38%, 20%, 38%, 48% and 43% of their mean size (mark 50%); the sign is right in 10, 11, 10, 9 and 10 of 11 (mark 80%). That passes.", "Undoped rutile TiO₂ is much too soft here. Its permittivity in r²SCAN+rVV10 is about 270 along a and 440 along c, against a measured 90 and 167 at room temperature, and 115 and 251 at 4 K (Samara and Peercy). So it probably turns polar too readily with strain or dopants. In PBEsol even the stress-free crystal distorts, by its vibration at (½, ½, ¼), which the real one doesn't.", "A ferroelectric cell's permittivity is that of one frozen domain. So a dopant or strain that makes it more polar can lower it here, and yet raise it at room temperature, by bringing the Curie point nearer. No such permittivity has a check against measurements.", "A finer k-mesh moved a soft mode's force constant by up to 0.1 eV/Å² in rutile, anatase and SrTiO₃, which is about 3% of a permittivity of 100, and 30% of one of 1,000. Equivalent axes can differ by as much. Four cases were repeated whole on finer meshes, which moved their gaps by under 1%.", "In the first 63 repeats in Quantum ESPRESSO, with other potentials, PBEsol's 1/ε differed by a median 3%. Soft crystals differed more: KTaO₃'s permittivity was about 330 here and 2,500 there, and BaO's 109 and 75.", "A doped cell is one arrangement, and not an average over them. So the arrangement, and the cell's shape, can decide the sign of a change, and of a trend with the share.", "The learned potential slightly favours polar forms. Of the first 135 cells that were searched again from another seed, two ended lower, by 1 and 4 meV per formula unit. "], "doubts": ["Some of these results are doubtful; see the notes after them."], "static_permittivity_along_a_b_c": {"r²SCAN+rVV10": [27.8, 27.8, 28.9], "PBEsol": [30.2, 30.2, 28.5], "LDA": ["over 26", "over 26", 26.6]}, "mean_static_permittivity": {"r²SCAN+rVV10": 28.2, "PBEsol": 29.7, "LDA": "over 26"}, "principal_static_permittivities": {"r²SCAN+rVV10": [11.8, 29.0, 43.8], "PBEsol": [11.9, 28.5, 48.5], "LDA": [11.5, 26.6, "over 41"]}, "optical_permittivity_along_a_b_c": {"PBEsol on the r²SCAN+rVV10 structure": [5.24, 5.24, 5.81], "PBEsol": [5.2, 5.2, 5.76], "LDA": [5.29, 5.29, 5.88]}, "along b (the most polarisable axis in PBEsol)": {"static_permittivity's_numerical_range": {"r²SCAN+rVV10": [26.3, "no upper bound"], "PBEsol": [27.5, "no upper bound"], "LDA": [26.0, "no upper bound"]}, "permittivity_between_fields_of_±1_MV_per_cm": {"r²SCAN+rVV10": 27.9, "PBEsol": 29.8, "LDA": 30.4}, "polarisation_gained_in_each_field_uC_per_cm2": {"r²SCAN+rVV10": [2.4, 2.35], "PBEsol": [2.6, 2.5], "LDA": [2.71, 2.5]}, "energy_stored_in_each_field_J_per_cm3": {"r²SCAN+rVV10": [1.2, 1.17], "PBEsol": [1.29, 1.23], "LDA": [1.11, 1.03]}}, "soft_mode_along_a_b_c_per_cm": {"r²SCAN+rVV10": [31, 31, 214], "PBEsol": [23, 23, 329], "LDA": [-13, -13, 285]}, "its_share_of_the_ions'_permittivity": {"r²SCAN+rVV10": [0.12, 0.12, 0.16], "PBEsol": [0.16, 0.16, 0.11], "LDA": [0.39, 0.39, 0.14]}, "the_cell's_lowest_and_highest_optical_vibration_per_cm": {"PBEsol": [23, 859]}, "gap_eV": {"r²SCAN+rVV10": 3.04, "PBEsol": 2.66, "LDA": 2.64, "HSE06": 4.27, "dielectric-dependent hybrid": 4.39}, "dielectric-dependent_hybrid's_share_of_exact_exchange": 0.184, "space_group": {"r²SCAN+rVV10": "Cm, whose arrangement is itself polar", "PBEsol": "Cm, whose arrangement is itself polar", "LDA": "Cm, whose arrangement is itself polar"}, "a_b_c_A": {"r²SCAN+rVV10": [4.918, 4.918, 3.004], "PBEsol": [4.945, 4.945, 2.988], "LDA": [4.878, 4.878, 2.97]}, "angles_deg": {"r²SCAN+rVV10": [90.9, 90.9, 80.2], "PBEsol": [90.9, 90.9, 79.6], "LDA": [90.9, 90.9, 80.2]}, "volume_per_formula_unit_A3": {"r²SCAN+rVV10": 35.78, "PBEsol": 35.92, "LDA": 34.81}, "mean_polar_shift_of_Ti_along_a_b_c_A": {"r²SCAN+rVV10": [-0.012, -0.012, 0.011], "PBEsol": [-0.014, -0.014, 0.011], "LDA": [-0.012, -0.012, 0.011]}, "polarisation_of_the_ions'_shifts_by_formal_charges_uC_per_cm2": {"r²SCAN+rVV10": 3.5, "PBEsol": 3.4, "LDA": 3.5}, "what_explains_them_in_r²SCAN+rVV10": {"by_element": {"Ti": {"mean_bond_A": 1.9, "shortest_bond_A": 1.711, "coordination": 4.9, "largest_shift_A": 0.61, "mean_PBEsol_born_charge_along_a_b_c_e": [5.0, 5.0, 5.78]}, "Sr": {"mean_bond_A": 2.439, "shortest_bond_A": 2.369, "coordination": 5.8, "largest_shift_A": 0.45, "mean_PBEsol_born_charge_along_a_b_c_e": [2.63, 2.63, 2.82]}, "O": {"largest_shift_A": 0.59, "mean_PBEsol_born_charge_along_a_b_c_e": [-2.51, -2.51, -2.89]}}, "framework's_bonds": {"ideal": 45, "lost": 2, "new": 0}, "cations_on_the_sites_beside_each_anion_vacancy": ["Ti Ti Ti"], "valence_edge": {"over_the_mean_potential_at_the_oxygen_cores_eV": 122.42, "elements'_shares": {"O": 0.98}}, "conduction_edge": {"over_the_mean_potential_at_the_oxygen_cores_eV": 125.46, "elements'_shares": {"Ti": 0.92, "O": 0.08}}}, "changes": {"from": "rutile TiO₂, stress-free", "1000 over the mean static permittivity": {"r²SCAN+rVV10": 32.4, "PBEsol": 31.6, "LDA": 27.4, "methods_agree_on_the_sign": "yes", "note": "In the LDA this change is only an estimate, since a direction in this cell is too flat to resolve. With a force constant of 0.02 eV/Å² there, 1000 over that cell's permittivity is 31.5, but it could be from 0 to 38.3."}, "the permittivity between fields of ±1 MV/cm along the most polarisable axis": {"r²SCAN+rVV10": -276.1, "PBEsol": -385.2, "LDA": -241.6, "methods_agree_on_the_sign": "yes"}, "the gap, in eV": {"r²SCAN+rVV10": 0.83, "PBEsol": 0.79, "LDA": 0.8, "HSE06": 0.87, "dielectric-dependent hybrid": 1.39, "methods_agree_on_the_sign": "yes"}}, "r²SCAN+rVV10_structure": {"cell_A": [[5.32, 5.321, -0.074], [4.478, -4.478, 0.0], [-4.852, -0.374, -5.97]], "fractional_positions": {"Ti": "0.3646 0.8866 0.7733; 0.1431 0.6324 0.2648; 0.9154 0.3555 0.7109; 0.6256 0.1256 0.2513; 0.9074 0.9873 0.9746; 0.8232 0.7499 0.4997; 0.4396 0.5107 0.0213", "Sr": "0.2994 0.2425 0.4850", "O": "0.3921 0.2027 0.8111; 0.3921 0.6084 0.8111; 0.0715 0.7562 0.5124; 0.3971 0.7496 0.4992; 0.0438 0.3128 0.1763; 0.0438 0.8636 0.1763; 0.1883 0.5042 0.0084; 0.8771 0.0620 0.7369; 0.8771 0.6749 0.7369; 0.6277 0.2574 0.5148; 0.9511 0.2446 0.4893; 0.6455 0.4423 0.2625; 0.3523 0.0200 0.0400; 0.6720 0.9906 0.9813; 0.6455 0.8202 0.2625"}}, "notes_on_the_results": {"doubts": ["From some starts the learned potential relaxed the rutile cell into another structure, which it put about 14 meV per formula unit lower, so that cell is probably only metastable.", "In r²SCAN+rVV10, PBEsol and the LDA a vibration that carries a dipole is so soft that the static permittivity along b (the most polarisable axis in PBEsol) is uncertain by more than 20%.", "In the LDA a vibration is so flat that the space group, and the directions of any tilts or polarisation, aren't settled."]}, "run_times": ["a search with the learned potential PET-MAD, 4 runs (23 atoms): 128 to 169 s each on 16 vCPUs (AMD EPYC).", "a search with the learned potential PET-MAD, 4 runs (23 atoms): 163 to 242 s each on 32 vCPUs (AMD EPYC, Intel Xeon).", "PBEsol relaxation in VASP, 13 runs (23 atoms): 89 to 489 s each on 16 vCPUs (AMD EPYC, Intel Xeon).", "PBEsol forces on displaced atoms in VASP, 11 runs (23 atoms): 910 to 1,777 s each on 16 vCPUs (AMD EPYC, Intel Xeon).", "r²SCAN+rVV10 relaxation in VASP, 8 runs (23 atoms): 306 to 1,230 s each on 16 vCPUs (AMD EPYC, Intel Xeon).", "PBEsol permittivity and Born charges by perturbation theory in VASP, 3 runs (23 atoms): 577 to 973 s each on 16 vCPUs (AMD EPYC, Intel Xeon).", "r²SCAN+rVV10 forces on displaced atoms in VASP, 10 runs (23 atoms): 631 to 1,531 s each on 16 vCPUs (AMD EPYC, Intel Xeon).", "LDA relaxation in VASP, 7 runs (23 atoms): 53 to 799 s each on 16 vCPUs (AMD EPYC, Intel Xeon).", "LDA forces on displaced atoms in VASP, 8 runs (23 atoms): 104 to 898 s each on 16 vCPUs (AMD EPYC, Intel Xeon).", "r²SCAN+rVV10 relaxation under constant forces in VASP, 4 runs (23 atoms): 753 to 2,178 s each on 16 vCPUs (AMD EPYC, Intel Xeon).", "r²SCAN+rVV10 levels on a fine mesh in VASP (23 atoms): 467 s on 16 vCPUs (Intel Xeon).", "PBEsol relaxation under constant forces in VASP, 2 runs (23 atoms): 576 to 644 s each on 16 vCPUs (AMD EPYC).", "PBEsol levels on a fine mesh in VASP, 7 runs (23 atoms): 170 to 448 s each on 16 vCPUs (AMD EPYC, Intel Xeon).", "LDA permittivity and Born charges by perturbation theory in VASP (23 atoms): 1,023 s on 16 vCPUs (Intel Xeon).", "LDA relaxation under constant forces in VASP, 2 runs (23 atoms): 408 to 515 s each on 16 vCPUs (AMD EPYC).", "LDA levels on a fine mesh in VASP (23 atoms): 558 s on 16 vCPUs (AMD EPYC).", "HSE06 single point in VASP, 6 runs (23 atoms): 436 to 763 s each on 32 vCPUs (AMD EPYC, Intel Xeon).", "dielectric-dependent hybrid single point in VASP (23 atoms): 668 s on 32 vCPUs (AMD EPYC).", "a relaxation with the learned potential PET-MAD, 4 runs (23 atoms): 32 to 54 s each on 8 vCPUs (AMD EPYC, Intel Xeon)."]}